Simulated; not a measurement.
{"formula": "AgTeO2(NO3)", "space_group": "Pbcn", "property": "lattice thermal conductivity", "of": {"temperature_K": 300}, "method": {"name": "the phonons' Boltzmann equation with three-phonon, four-phonon and isotope scattering, and wave-like tunnelling between branches, on forces from r²SCAN", "program": "The DFT code, phono3py 4.13 and FourPhonon 1.3, with our own scripts for the force constants", "known_error": "In our tests near 300 K, some in PBEsol, crystals that were too anharmonic for this method or had imaginary modes came out at 0.3 to 4 times the measured value."}, "notes": ["An element's sites are numbered in the order in which the structure lists them.", "Wavevectors q are in the reciprocal axes of the conventional cell.", "The values leave out spin–orbit coupling.", "The remaining notes are on the crystal's structure and ground state.", "r²SCAN puts Cu's and Ag's filled d levels too high, so such a compound's gap is typically 0.8 to 1.5 eV too narrow, and can close."], "caution": "Some of these results are doubtful; see the notes after them.", "values": {"conductivity_W_per_m_K": null}, "structure": {"cell": {"a": 5.561, "b": 14.187, "c": 5.316}, "sites": [["Ag", "4c", 0, 0.1168, 0.25], ["N", "4c", 0, 0.7567, 0.25], ["Te", "4c", 0, 0.4381, 0.25], ["O", "4c", 0, 0.846, 0.25], ["O", "8d", 0.144, 0.2864, 0.6113], ["O", "8d", 0.2056, 0.4772, 0.9369]], "relaxed_in": "r²SCAN", "starting_structure": "a measured one from the Crystallography Open Database"}, "ground_state": {"method": "r²SCAN", "program": "dft", "energy_above_hull_meV_per_atom": 15, "magnetic_order": "none"}, "notes_on_the_results": {"notes": ["The conductivity isn't settled, since the calculation gives its phonons a mean width of 25.6% of their frequencies, counting none as over 100%, which is too wide for the method, whose limit is 8%. That width may be the method's error, since the crystal has stiff bonds, with phonons up to 1406 cm⁻¹, and where such bonds swing, as in a molecular ion, this method can overstate four-phonon scattering. Without four-phonon scattering, whose calculated rates are unsure once they are so high, the mean width would be 6.8%. The fitted force constants give no imaginary phonon.", "The solution itself came to 0.94 W/(m K), as a mean over directions. That and the figures below may be far off, and count as no values. In our tests, crystals that were too anharmonic mostly came out at 0.4 to 0.9 times their measured conductivities, but CuI at 4 times. The force constants were fitted to the forces in 46 randomly displaced supercells, with Born charges found by perturbation theory with r²SCAN.", "By direction, the solution came to 0.64 W/(m K) along a, 0.57 along b and 1.60 along c.", "The heat capacity is 2.25 MJ/(m³ K). In displacements as large as classical thermal motion's, the cubic forces are 14% of the harmonic ones. The strongest bonds set that figure, which says little of a loosely held atom. Over all the modes, most of which carry little heat, the phonons' widths are on average 25.6% of their frequencies, and would be 6.8% without four-phonon scattering. Four-phonon collisions make 27% of the scattering of those that carry the heat.", "Half of the heat is carried by phonons below 251 cm⁻¹, and nine tenths below 441, in a spectrum that reaches 1406 and whose widest gap runs from 794 to 1061. Half is carried by free paths of over 2.2 nm, in modes that hold 2.7% of the heat capacity. Half is carried by phonons that are faster than 2.2 km/s, and half by those that live longer than 0.89 ps. These medians follow whichever modes still carry the heat, so more scattering can raise them. Those figures are of the mean over directions. In the worst one, half of the heat is carried by modes that hold 0.21% of the heat capacity, and the carriers' velocities have a median component that way of 1.2 km/s, and their lifetimes a median of 1.6 ps. In the best, those are 1.9%, 2.7 km/s and 0.83 ps.", "By frequency, in steps of 100 cm⁻¹ from zero, the shares of the heat are 33, 6, 28, 15, 10, 3 and 5%. By branch, counted from the lowest at each wavevector, the first 6 carry 7, 7, 3, 5, 3 and 1%, and the other 90 together 75%.", "These are the 8 modes with the largest shares of the heat on this mesh of 147 wavevectors, each with its number of equivalent wavevectors, its frequency, speed and lifetime, and their joint share: branch 57 at q = (1/7, 1/3, 1/7), ×8, 374 cm⁻¹, 7.9 km/s, 0.41 ps, 2.5%; branch 4 at q = (1/7, 0, 0), ×2, 29 cm⁻¹, 3.1 km/s, 3.6 ps, 1.9%; branch 54 at q = (3/7, 1/3, 1/7), ×8, 251 cm⁻¹, 3.5 km/s, 1.3 ps, 1.7%; branch 58 at q = (1/7, 1/3, 1/7), ×8, 424 cm⁻¹, 8.4 km/s, 0.26 ps, 1.7%; branch 53 at q = (3/7, 1/3, 1/7), ×8, 250 cm⁻¹, 3.3 km/s, 1.3 ps, 1.6%; branch 57 at q = (2/7, 1/3, 1/7), ×8, 368 cm⁻¹, 5.7 km/s, 0.49 ps, 1.6%; branch 54 at q = (2/7, 1/3, 1/7), ×8, 254 cm⁻¹, 3.5 km/s, 1.0 ps, 1.4%; branch 2 at q = (1/7, 0, 0), ×2, 18 cm⁻¹, 1.8 km/s, 7.9 ps, 1.4%. The modes nearest Γ also stand for the longer waves that the mesh misses, so their shares, and those of the lowest frequencies, depend on the mesh. The four-phonon rates are sampled at random, so the lifetime and share of a mode that is scattered mostly that way can be far off.", "It would be 32% higher without four-phonon scattering, 2% higher with one isotope of each element, and the same by relaxation times, which treat every collision as resisting the flow. Tunnelling between modes gives 51% of it, or 0.47 W/(m K), which is left out of the shares of the heat above. Our own correction for the longest sound waves, which phono3py's mesh samples poorly, gives 3% of the conductivity. In grains of 100 nm, whose walls scatter every phonon, it is 0.92 W/(m K), or 98% as much. That includes 0.48 W/(m K) of tunnelling, which was calculated again with the walls' scattering added to the modes' widths. Of the heat in those grains, tunnelling aside, half is carried below 252 cm⁻¹ and nine tenths below 443, and the lowest three branches carry 16%. With tunnelling, the conductivity within such a grain is 0.63 W/(m K) along a, 0.56 along b and 1.57 along c. Tunnelling isn't calculated again for the mean values without four-phonon scattering and with one isotope of each element, but is held at 0.47 W/(m K).", "By the fitted force constants, the lowest optical mode at Γ is 21 cm⁻¹, moving the atoms mostly along a, with 53% of its kinetic energy on Te, 30% on Ag and 16% on O (13% on O3); and the lowest mode of the waves that double the cell, at q = (0, 1/2, 0), is 12 cm⁻¹, moving the atoms mostly along a, with 41% of its kinetic energy on Te, 31% on Ag and 24% on O (10% on O3). Under 40 cm⁻¹ the fit can be off by tens of cm⁻¹, and can hide a weak instability. A mode can be low because its atoms are heavy, so these shares needn't show which atom is held most loosely.", "At 300 K its phonons are strongly damped. Heat then also shifts their frequencies, which is left out, and can change the value by a third or more. The widths and the four-phonon share may be too high, and the conductivity too low, since the crystal has stiff bonds, with phonons up to 1406 cm⁻¹, and where such bonds swing, as in a molecular ion, this method can overstate four-phonon scattering.", "In its harmonic spectrum, by frozen waves, a mode at Γ or on the zone's boundary is too soft, beside the calculation's noise, to be sure of its frequency or that it's real."]}, "run_times": {"this_property": ["Drawing of randomly displaced supercells: 3 s on 4 vCPUs (AMD EPYC).", "r²SCAN single point, 50 runs: from 8 s (96 atoms, 2 k-points) to 72 s (160 atoms, 2×2×2 k-mesh) on 16 vCPUs, summing to 17 min.", "r²SCAN DFPT permittivity and Born charges with their ground state (32 atoms, 40 k-points, further k-points of its own for the field's response): 65 s on 16 vCPUs (AMD EPYC).", "phono3py and FourPhonon, phonon Boltzmann transport with three-phonon scattering and randomly sampled four-phonon processes, after a fit of force constants to given forces (32 atoms, 147 three-phonon q-points): 9.6 min on 16 vCPUs (Intel Xeon).", "Together these used 7.4 vCPU-hours."]}}